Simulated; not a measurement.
{"formula": "LaSc2Cu4Al", "space_group": "R-3m", "property": "Bader charges", "method": {"name": "r²SCAN, with Bader's analysis of the density", "program": "our DFT code", "known_error": "In our tests on over 100 crystals, our DFT code's and VASP's mean charges of an element differed by 0.01 e in the median, and by about 0.3 e at most, in perchlorates, where our DFT code's match a calculation with all the electrons."}, "notes": ["Sites are numbered by element in the order of the structure's list, and are given only where an element's atoms differ by 0.05 e or more.", "A Bader charge is not an oxidation state: in a salt it's usually smaller, and in an alloy it also counts how the atoms share the space.", "Our own script averages the atoms' charges, and gives any maximum of the density on a bond between two like atoms of a non-metal or metalloid to those atoms.", "Electrons between the atoms, as in an electride, count as an atom's unless the density has a maximum there."], "values": {"mean_charges_e": {"La": 1.4, "Sc": 1.45, "Cu": -1.29, "Al": 0.84}, "charges_of_unlike_sites_e": {"Cu1": -1.06, "Cu2": -1.51}, "mean_basin_volumes_Å3": {"La": 25.2, "Sc": 11.7, "Cu": 21.9, "Al": 12.1}}, "structure": {"cell": {"a": 4.409, "c": 26.452}, "sites": [["La", "3a", 0, 0, 0], ["Sc", "6c", 0, 0, 0.2323], ["Cu", "6c", 0, 0, 0.1266], ["Cu", "6c", 0, 0, 0.4067], ["Al", "3b", 0, 0, 0.5]], "relaxed_in": "r²SCAN", "starting_structure": "a calculated one from the Alexandria database"}, "ground_state": {"method": "r²SCAN", "program": "our DFT code", "energy_above_hull_meV_per_atom": 87, "magnetic_order": "none"}, "run_times": {"this_property": ["Our DFT code, r²SCAN single point with Bader charges (8 atoms, 722 k-points): 40 s on 4 vCPUs (AMD EPYC)."]}}